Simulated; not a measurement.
{"formula": "DyNbO4", "space_group": "I4_1/a", "property": "relaxed structure and formation energy", "method": {"name": "r²SCAN", "program": "our DFT code", "known_error": "On compounds of trivalent lanthanides with 4f in the core in our tests, it missed measured volumes by 1.5% and five formation enthalpies by 0.1 eV per atom on average. Its competing phases and elements may have used one too. Put on one zero, their energies agreed within 0.13 meV per atom in nine of ten, but about one magnetic run in fifty ended in another state."}, "notes": ["A learned potential took the relaxation's first steps, and DFT finished it. No distortion of lower symmetry was looked for, except any that an order of spins or orbitals brings, so the crystal may be unstable against one.", "The hull is built from a list of measured and predicted phases of these elements, in the same method. Most of those were relaxed by a learned potential and then loosely by DFT, which in a few left the potential's cell as it was.", "Dy is calculated as trivalent, with its 4f electrons held in the core, so their moment and levels are left out. Its PAW file is pslibrary's, regenerated with an added f projector that was set by agreement with VASP.", "Holding 4f in the core leaves false steps in formation energy from one lanthanide to the next. In our tests against measurement, and relative to La₂O₃, the sesquioxides in plain r²SCAN are bound too weakly by 0.4 eV for each Pr, 0.25 for Nd and 0.1 for Sm, and too strongly by up to 0.1 for Tb to Er and 0.2 for Tm. Gd's and Lu's, with 4f in the valence, are 0.15 and 0.2 too weak on that scale. The steps are smaller in alloys. The energy above the hull mostly cancels these steps. A frozen 4f shell overstates the lanthanides' contraction. In our r²SCAN tests against measured cells, insulators' volumes were typically 2% too large with Pr or Nd and 1 to 2% too small with Dy to Tm, against 0.5% too large with Y, La or Lu.", "The gap in r²SCAN is usually too narrow, but the 4f levels that are left out, above all Pr's and Tb's, can really lie inside a wide gap, and make the real one narrower still."], "caution": "Some of these results are doubtful; see the notes after them.", "structure": {"origin_choice": 2, "cell": {"a": 5.191, "c": 10.965}, "sites": [["Dy", "4a", 0, 0.25, 0.125], ["Nb", "4b", 0, 0.25, 0.625], ["O", "16f", 0.1778, 0.0003, 0.2852]], "relaxed_in": "r²SCAN", "before_relaxation": {"source": "a calculated one from the Materials Project", "space_group": "I4_1/a", "origin_choice": 2, "cell": {"a": 5.21, "c": 10.985}, "sites": [["Dy", "4a", 0, 0.25, 0.125], ["Nb", "4b", 0, 0.25, 0.625], ["O", "16f", 0.181, 0.0011, 0.2842]]}}, "values": {"formation_energy_eV_per_atom": -3.484, "energy_above_hull_meV_per_atom": 0, "band_gap_eV": 4.37, "gap_is_direct": false, "least_direct_gap_eV": 4.52, "density_g_per_cm3": 7.18, "volume_Å3_per_atom": 12.31, "magnetic_order_without_4f_moments": "none", "dimensions_of_bonding": 3, "is_polar": false, "nearest_neighbours_Å": {"Nb–O": 1.87, "Dy–O": 2.33}, "neighbours": {"Dy": "8 O (4 at 2.33 and 4 at 2.37 Å) [DyO₈ triangular dodecahedron]", "Nb": "4 O at 1.87 Å [NbO₄ tetrahedron, angles 106 to 117°]", "O": "1 Nb at 1.87 Å and 2 Dy at 2.33 and 2.37 Å"}, "shortest_distances_of_other_pairs_Å": {"Dy–Nb": 3.67, "Dy–Dy": 3.78, "Nb–Nb": 3.78}, "lowest_mixture_of_other_formulas": [{"formula": "Dy3NbO7", "space_group": "C222_1", "share_of_atoms": 0.611, "formation_energy_eV_per_atom": -3.674, "structure_is_by_analogy": true}, {"formula": "Nb2O5", "space_group": "C2/c", "share_of_atoms": 0.389, "formation_energy_eV_per_atom": -2.889, "structure_is_from": "the Materials Project"}], "energy_above_that_mixture_meV_per_atom": -115}, "measured": ["Measured on DyNbO4 (monoclinic fergusonite, C2/c): band gap 4.9 eV (powder, 300 K, diffuse reflectance).", "Measured on DyNbO4 (C2/c): optical gap 4.93 eV (from a fit with excitons, not a Tauc plot, at room temperature, by diffuse reflectance, on a powder)."], "notes_on_the_results": {"notes": ["In a separate calculation of its elastic constants at 0 K, a strain lowered the structure's energy, so it came out mechanically unstable. These values are for it undistorted.", "The formation energy is relative to hcp Dy (taken without spin, though weak 5d moments would lower it by about 20 meV per atom), bcc Nb and O₂ molecules.", "Another structure of this formula, one from the Materials Project in space group C2/c, lies 3 meV per atom below the crystal, which counts as a tie, and has nearly the same volume.", "The relaxed crystal is itself among the listed phases, one from the Materials Project, and the Materials Project or the COD lists a sample in its space group.", "No moments survive from a start with parallel spins.", "The band gap is indirect, from the zone-boundary point k = (0, 0, 1) to a point near k = (0.55, 0.43, 0.17). The least direct gap lies at a point near k = (0, 0, 0.8). Here k is in the reciprocal axes of the conventional cell."]}, "run_times": {"relaxation_and_ground_state": ["The learned potential PET-OMat, first guess at the structure, which DFT may not use (12 atoms): 7 s on 4 vCPUs (AMD EPYC).", "Our DFT code, r²SCAN single point, 2 runs (12 atoms): 12 s (75 k-points, spin-polarised) and 13 s (245 k-points) on 4 vCPUs (AMD EPYC).", "Our DFT code, r²SCAN relaxation (12 atoms, 75 k-points, 6 steps): 12 s on 4 vCPUs (AMD EPYC).", "Our DFT code, r²SCAN single point with band energies, 3 runs (12 atoms, 75 k-points): from 7 s (bands at 6 k-points) to 15 s (bands at 82 k-points) on 4 vCPUs (AMD EPYC), summing to 30 s.", "Together these used 4.9 vCPU-minutes."]}}